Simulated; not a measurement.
{"formula": "MgPd5Sb", "space_group": "P4/mmm", "property": "relaxed structure and formation energy", "method": {"name": "r²SCAN", "program": "dft", "known_error": "On alloys and other crystals with few anions or none in our tests, it missed measured formation enthalpies by 0.05 eV per atom and volumes by 1.5% on average. Its competing phases and elements may have used any of our builds. Put on one zero, their energies agreed within 0.13 meV per atom in nine of ten, but about one magnetic run in fifty ended in another state."}, "notes": ["A learned potential took the relaxation's first steps, and DFT finished it. No distortion of lower symmetry was looked for, except any that an order of spins or orbitals brings, so the crystal may be unstable against one.", "The values with spin–orbit coupling rest on a further run, with no atom moved. All the others leave it out.", "The hull is built from a list of measured and predicted phases of these elements, in the same method. Most of those were relaxed by a learned potential and then loosely by DFT, which in a few left the potential's cell as it was.", "In our tests the cohesive energies of 22 transition metals missed by 0.4 eV per atom on average, and a compound carries its elements' errors in proportion.", "The states at the Fermi level are averaged over about 0.1 eV.", "A label such as Pd1 counts that element's sites, in the structure's order.", "The formation energy is relative to hcp Mg, fcc Pd (ferromagnetic in r²SCAN, unlike the real metal; the moments lower that metal by about 10 meV per Pd atom) and rhombohedral Sb.", "Our list of phases has no other structure of this formula, so none was compared."], "structure": {"cell": {"a": 4.017, "c": 7.308}, "sites": [["Mg", "1a", 0, 0, 0], ["Pd", "1c", 0.5, 0.5, 0], ["Pd", "4i", 0, 0.5, 0.2659], ["Sb", "1d", 0.5, 0.5, 0.5]], "relaxed_in": "r²SCAN", "before_relaxation": {"source": "a calculated one, made by putting other elements into a structure from the Materials Project or the Crystallography Open Database and relaxing it with the learned potential PET-OMat", "space_group": "P4/mmm", "cell": {"a": 4.064, "c": 7.332}, "sites": [["Mg", "1a", 0, 0, 0], ["Pd", "1c", 0.5, 0.5, 0], ["Pd", "4i", 0, 0.5, 0.2661], ["Sb", "1d", 0.5, 0.5, 0.5]]}}, "values": {"formation_energy_eV_per_atom": -0.508, "energy_above_hull_meV_per_atom": 0, "cohesive_energy_eV_per_atom": 4.04, "band_gap_eV": 0.0, "states_at_fermi_level_per_eV_per_atom": 0.25, "unenhanced_sommerfeld_coefficient_mJ_per_K2_per_mol_of_atoms": 0.58, "density_g_per_cm3": 9.55, "volume_Å3_per_atom": 16.84, "magnetic_order": "none", "formation_energy_with_spin_orbit_eV_per_atom": -0.502, "band_gap_with_spin_orbit_eV": 0.0, "states_at_fermi_level_with_spin_orbit_per_eV_per_atom": 0.25, "dimensions_of_bonding": 3, "is_polar": false, "nearest_neighbours_Å": {"Pd–Sb": 2.64, "Mg–Pd": 2.79, "Pd–Pd": 2.79}, "neighbours": {"Mg": "12 Pd (8 at 2.79 and 4 at 2.84 Å) [cuboctahedron]", "Pd1": "8 Pd at 2.79 Å and 4 Mg at 2.84 Å [cuboctahedron]", "Pd2": "2 Sb at 2.64 Å, 2 Mg at 2.79 Å and 7 Pd (2 at 2.79, 4 at 2.84 and 1 at 3.42 Å)", "Sb": "8 Pd at 2.64 Å [cube]"}, "lowest_mixture_of_other_formulas": [{"formula": "MgPd6Sb", "space_group": "P4/mmm", "share_of_atoms": 0.591, "formation_energy_eV_per_atom": -0.452, "structure_is_from": "Alexandria"}, {"formula": "Mg2Pd5Sb", "space_group": "Pbam", "share_of_atoms": 0.276, "formation_energy_eV_per_atom": -0.639, "structure_is_from": "Alexandria"}, {"formula": "Pd20Sb7", "space_group": "R-3", "share_of_atoms": 0.133, "formation_energy_eV_per_atom": -0.439, "structure_is_from": "the Materials Project"}], "energy_above_that_mixture_meV_per_atom": -6}, "notes_on_the_results": {"notes": ["The relaxed crystal is itself among the listed phases, one built by analogy with a form of MgPd₅P.", "No lower state came from starting with parallel spins."]}, "run_times": {"relaxation_and_ground_state": ["The learned potential PET-MAD, first guess at the structure, which DFT may not use (7 atoms): 16 s on 4 vCPUs (Intel Xeon).", "r²SCAN single point, 5 runs (7 atoms): from 7 s (294 k-points, light settings) to 12 s (720 k-points) on 4 vCPUs (AMD EPYC), summing to 48 s.", "r²SCAN relaxation (7 atoms, 384 k-points, 6 steps): 16 s on 4 vCPUs (AMD EPYC).", "r²SCAN single point with band energies (7 atoms, 384 k-points, bands at 175 k-points): 16 s on 4 vCPUs (AMD EPYC).", "r²SCAN single point with density of states (7 atoms, 144 k-points, 1,152-point k-mesh for the density of states): 15 s on 4 vCPUs (AMD EPYC).", "r²SCAN+SOC single point with density of states (7 atoms, 144 k-points, 1,152-point k-mesh for the density of states): 14 s on 16 vCPUs (AMD EPYC).", "Together these used 11 vCPU-minutes."]}}